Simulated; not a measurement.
{"formula": "FeIr4Al5", "space_group": "P4/mmm", "property": "electric field gradients and quadrupole couplings", "method": {"name": "r²SCAN", "program": "dft", "known_error": "In our tests on 74 crystals, 83 quadrupole couplings of various elements lay typically 10% from the measured ones, and within 25% four times in five, though small ones can be far off."}, "notes": ["Spin–orbit coupling is left out, which can move the gradients at and beside Ir. In our tests it moved some heavy elements' by next to nothing, and Bi's in Bi₂Se₃ by over half.", "The remaining notes are on the crystal's structure and ground state.", "r²SCAN puts the magnetic metals Cr, Fe and Co too low in energy beside many of their compounds, so one that has been made can seem unstable, most of all where that element is among its competing phases."], "caution": "Some of these results are doubtful; see the notes after them.", "structure": {"cell": {"a": 2.96, "c": 14.834}, "sites": [["Fe", "1a", 0, 0, 0], ["Ir", "2g", 0, 0, 0.195], ["Ir", "2g", 0, 0, 0.3985], ["Al", "1d", 0.5, 0.5, 0.5], ["Al", "2h", 0.5, 0.5, 0.0886], ["Al", "2h", 0.5, 0.5, 0.2944]], "relaxed_in": "r²SCAN", "starting_structure": "a calculated one from the Alexandria database"}, "values": {"sites": null}, "ground_state": {"method": "r²SCAN", "program": "dft", "energy_above_hull_meV_per_atom": 21, "magnetic_order": "none"}, "notes_on_the_results": {"notes": ["The gradients are for atoms at rest. Vzz is the tensor's principal value of largest size, in 10²¹ V/m², and η its asymmetry. C_Q is the size of eQVzz/h, for ¹⁹¹Ir, which has spin 3/2 and Q = +816 mb (Stone, IAEA, INDC(NDS)-0833, 2021). A site's number counts its element's sites in the structure's order. None is given as a value, since a gradient at Ir didn't settle.", "The gradient at Ir1 didn't settle, since its Vzz of about −0.44 changes by 0.21 on a coarser mesh of k-points.", "At Ir2, Vzz = +3.24 along c and η = 0, so ¹⁹¹Ir has C_Q = 63.9 MHz and its NQR line at 31.9 MHz.", "By Löwdin's projections, Ir2's d orbitals hold 8.19 electrons, and dxy + dx²−y² − (dxz + dyz)/2 − dz² is 0.00, with z along the axis of Vzz. These counts move charge from anions to cations, so they compare only between sites with like neighbours, and to about 0.03 electron. A positive imbalance makes Vzz more positive, but uneven p orbitals, which aren't counted, often outweigh it.", "Vzz at other sites: Fe +2.21, Al1 +0.07, Al2 −0.18, Al3 +0.08.", "At another element's site that isn't called unsure, a coarser mesh of k-points may change the gradient by up to a quarter, or by 0.04 × 10²¹ V/m² where it is small."]}, "run_times": {"this_property": ["r²SCAN single point with electric field gradients (10 atoms, 3,136 k-points, 800 eV cutoff): 92 s on 16 vCPUs (AMD EPYC).", "r²SCAN single point with electric field gradients (10 atoms, 1,350 k-points, 800 eV cutoff): 2.5 min on 4 vCPUs (AMD EPYC).", "r²SCAN single point (10 atoms, 676 k-points): 16 s on 4 vCPUs (AMD EPYC).", "Together these used 36 vCPU-minutes."]}}